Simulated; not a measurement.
{"formula": "RbGdO2", "space_group": "R-3m", "property": "electronic permittivity and Born charges", "method": {"name": "HSE06 perturbation theory, with the ions held, on the structure from r²SCAN, in its magnetic order and averaged over that order's domains", "program": "dft", "known_error": "In our tests of HSE06 on 15 magnetic insulators, beside four in which it gave no value or didn't finish, the electronic permittivity was typically 6% from the measured one, and no crystal's mean error was much over 10%, except in two compounds of Eu, whose values were 20 and 51% too high."}, "notes": ["The indices and the reflectance, at normal incidence, hold well below the gap and above the vibrations, and the polarisability is by Clausius and Mossotti's relation. A single permittivity is a mean over directions, and the single index and the reflectance follow from the mean electronic permittivity. The principal indices are listed lowest first, and the birefringence is their spread.", "Tensors have x along a and y in the plane of a and b, and a Born tensor is that of the atom at its site's listed position, with a row for each direction of the field.", "The structure's stability wasn't tested in HSE06.", "The remaining notes are on the crystal's structure and ground state.", "The gap in r²SCAN is typically 20 to 30% too narrow, by our tests.", "r²SCAN can choose the wrong magnetic order, or give one to a crystal that really has none."], "caution": "Some of these results are doubtful; see the notes after them.", "values": {"electronic_permittivity": 3.41, "refractive_index": 1.85, "principal_refractive_indices": [1.771, 1.883, 1.883], "birefringence": 0.112, "reflectance_below_the_gap": 0.088, "electronic_polarisability_Å3_per_formula_unit": 7.53, "electronic_permittivity_tensor": [[3.55, 0, 0], [0, 3.55, 0], [0, 0, 3.14]], "born_charges_e": [{"site": "Rb", "mean": 1.27, "tensor": [[1.07, 0, 0], [0, 1.07, 0], [0, 0, 1.67]]}, {"site": "Gd", "mean": 3.68, "tensor": [[4.26, 0, 0], [0, 4.26, 0], [0, 0, 2.52]]}, {"site": "O", "mean": -2.48, "tensor": [[-2.67, 0, 0], [0, -2.67, 0], [0, 0, -2.09]]}]}, "structure": {"cell": {"a": 3.542, "c": 19.568}, "sites": [["Rb", "3a", 0, 0, 0], ["Gd", "3b", 0, 0, 0.5], ["O", "6c", 0, 0, 0.2261]], "relaxed_in": "r²SCAN", "starting_structure": "a measured one from the Crystallography Open Database"}, "ground_state": {"method": "r²SCAN", "program": "dft", "energy_above_hull_meV_per_atom": 0, "magnetic_order": "antiferromagnetic"}, "notes_on_the_results": {"notes": ["Those differ slightly, which adds to the error of any difference between the runs, and can by itself fail a check.", "The field's k-mesh was a little too coarse. So HSE06's response is corrected by half of the change that PBEsol shows from that mesh to a converged one, since HSE06's electronic permittivity changed by about that share in our tests. Uncorrected, the mean electronic permittivity is 3.38."]}, "run_times": {"this_property": ["HSE06 single point (8 atoms, 16 k-points, spin-polarised): 11 s on 16 vCPUs (AMD EPYC).", "HSE06 DFPT permittivity and Born charges with their ground state (8 atoms, 16 k-points, spin-polarised): 6.8 min on 16 vCPUs (AMD EPYC).", "PBEsol single point, 2 runs (8 atoms, spin-polarised): 7 s (80 k-points) and 20 s (270 k-points) on 4 vCPUs (AMD EPYC).", "PBEsol single point with band energies (8 atoms, 270 k-points, bands at 143 k-points, spin-polarised): 10 s on 16 vCPUs (AMD EPYC).", "PBEsol single point with band energies (8 atoms, 270 k-points, bands at 39 k-points, spin-polarised): 17 s on 4 vCPUs (AMD EPYC).", "PBEsol DFPT permittivity and Born charges with their ground state (8 atoms, 16 k-points, spin-polarised): 45 s on 4 vCPUs (AMD EPYC).", "PBEsol DFPT permittivity and Born charges with their ground state (8 atoms, 80 k-points, further k-points of its own for the field's response, spin-polarised): 17 s on 16 vCPUs (AMD EPYC).", "Together these used 2.1 vCPU-hours."]}}